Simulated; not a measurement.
{"material": "amorphous SiO₂/largely crystalline HfO₂ with an oxide layer of 50% Dy and 50% Hg", "family": "dipole layers between amorphous silica and largely crystalline hafnia", "design": {"dopant": "Hg", "codopant": "Dy", "share": 50}, "added_cations_1e14_per_cm2": {"Dy": 3.63, "Hg": 3.63}, "method": "Learned potentials made this structure. NEP89 quenched the two films, and PET-MAD relaxed them, and then, with every mass set to 25 u, melted the middle of the stack at 5000 K, held it at 3200 K for 4.5 ps, cooled it to 1400 K in 9 ps and then to 100 K, and relaxed it. r²SCAN in our DFT code at 500 eV (PAW, Γ point, dipole correction) then relaxed it for up to 12 steps, towards 0.12 eV/Å. Atoms tagged 0 stayed where the potentials put them, and those tagged 2 moved as one body. The undoped stacks' and crystalline oxides' values were calculated beforehand in our DFT code, with the same PAW files. A threshold shift is the vacuum step of a blank, which is the same stack with a layer of HfO₂, less this stack's. The learned potential is poor for open 4f shells, so it melted Y in place of Dy, and only the DFT relaxation tells the two apart. There Dy is trivalent, with its 4f electrons held in the core, so their levels are left out of the gap.", "check_against_measurements": "This method missed its check: for six elements, differences between mean shifts were 0.32 V off, where 0.25 was allowed and predicting no change gives 0.44. That supports a large change's direction, and not its size. The other quantities are unchecked. Measured with Dy alone, in other stacks: about −0.25 V from a 1 nm cap, of which an unknown share reached the interface (Van Elshocht et al., Journal of Vacuum Science and Technology B 27, 209, 2009). No measured shift was compared for Hg.", "limits": "There is no silicon channel, gate metal or fixed charge, and the layer was put at the interface by hand. The potentials have no explicit long-range electrostatics. PET-MAD's energies favour large dipoles more than r²SCAN's do, so it probably exaggerates differences between layers. The slab's free faces can set its gap. The melt's height is fixed by an assumed volume for each oxide, which the added thickness mostly repeats.", "note": "This is one small glass. Its step scatters from glass to glass by 0.6 to 1.2 V, depending on the layer, so only the mean of many is a prediction. A state's shares are as our DFT code divides it among the atoms, and another division would give other shares.", "caution": "Some of these results are doubtful; see the notes after them.", "zero_of_the_shifts": "The blank only adds HfO₂ to HfO₂, which should shift nothing, yet its vacuum step lies 0.26 ± 0.05 V from that of the stack with no layer, for an unknown cause. So the zero of these shifts is unsure by about that much, and those from the blank were mostly more negative than the measured ones.", "r2SCAN": {"vacuum_step_hafnia_less_silica_eV": -1.285, "slab_gap_eV": 0.543, "highest_filled_state_shares": {"O": 0.94, "Si": 0.0, "Hf": 0.03, "Hg": 0.01, "Dy": 0.01}, "lowest_empty_state_shares": {"O": 0.55, "Si": 0.0, "Hf": 0.02, "Hg": 0.41, "Dy": 0.01}, "threshold_shift_V": -0.714, "largest_force_left_eV_per_angstrom": 1.174, "dopants": {"Dy": {"effective_coordination_number": 4.79, "oxygen_bond_angstrom": 2.265, "share_of_its_oxygens_on_Si": 0.25, "share_of_its_oxygens_on_Hf": 0.56}, "Hg": {"effective_coordination_number": 2.35, "oxygen_bond_angstrom": 2.135, "share_of_its_oxygens_on_Si": 0.11, "share_of_its_oxygens_on_Hf": 0.67}}, "Si_O_Si_bridges": 46, "oxygens_on_one_Si": 4, "O_O_bonds": 0}, "HSE06_on_that_structure": {"vacuum_step_hafnia_less_silica_eV": -1.323, "slab_gap_eV": 1.309}, "structure_from_the_learned_potentials": {"cell_angstrom": [10.5, 10.5, 29.0], "elements": "O O O O Si O O Si O O O Si O O Si O O Si O O O O O O O O O O Si O Si O Si O O Si O Si O O O O Si O Si O O Si O O Si Si Si O O Si O O O O O Si Si O Si Si O Si Si Si O O O O O O O O O O O Hf Hf O Hf Hf O O O O O O O O O O O O O Hf O Hf O Hf O O O Hf O O O O Hf O O O O O Hf O Hf O Hf Hf Hf Hf Hf Hf Hf Hf O O O Hf Hf O O Hf O O O Hf O Hf O Hg O Dy O O O O Dy Dy O Hg Dy Hg Hg O O O", "tags": "101111010100111100110011010010011000100010010101010101110000000101001001112111112221212111222121222222121211122211112212112111112122122222221112111111111111111111", "positions_angstrom": [[1.042, 1.838, 9.94], [8.316, 8.392, 5.461], [5.155, 3.989, 11.71], [1.847, 0.719, 12.182], [1.486, 2.143, 11.471], [8.964, 4.812, 12.236], [6.318, 6.711, 5.283], [4.11, 3.593, 10.55], [1.421, 1.264, 5.537], [6.392, 0.71, 10.399], [6.534, 1.057, 5.962], [5.37, 5.598, 5.974], [4.031, 10.019, 10.156], [4.06, 4.918, 9.557], [8.881, 9.053, 11.52], [0.171, 2.811, 12.134], [9.181, 1.003, 5.603], [1.27, 0.757, 8.834], [7.966, 10.169, 12.222], [8.103, 2.261, 11.762], [0.269, 9.429, 5.738], [5.67, 9.144, 5.77], [8.7, 7.574, 12.197], [3.326, 7.539, 9.097], [2.613, 5.385, 7.578], [6.761, 6.003, 11.356], [7.86, 4.992, 8.139], [8.038, 2.604, 7.32], [5.618, 5.429, 12.413], [3.978, 0.631, 5.738], [2.709, 4.539, 6.194], [9.104, 6.206, 10.038], [2.866, 8.903, 9.922], [3.137, 3.019, 6.491], [5.168, 0.045, 8.035], [8.206, 8.943, 8.362], [1.539, 9.712, 9.363], [0.126, 0.5, 6.12], [1.202, 4.577, 5.601], [2.591, 0.856, 7.907], [1.31, 6.986, 16.183], [9.595, 8.329, 7.783], [6.825, 8.054, 6.044], [4.371, 6.439, 12.515], [2.78, 1.459, 6.406], [4.458, 2.225, 9.679], [8.992, 4.563, 5.799], [8.354, 6.144, 11.499], [10.44, 6.802, 5.809], [2.711, 3.202, 11.346], [10.389, 5.257, 6.282], [1.455, 9.609, 12.336], [3.793, 6.082, 8.418], [10.423, 9.473, 11.81], [9.398, 3.642, 9.925], [7.053, 0.997, 11.89], [3.939, 5.173, 5.306], [8.042, 10.459, 7.796], [7.034, 8.044, 7.673], [0.086, 0.824, 7.733], [4.993, 6.322, 7.375], [9.786, 8.22, 6.168], [7.77, 4.099, 6.789], [8.388, 8.977, 9.958], [9.235, 4.966, 9.008], [5.012, 0.67, 9.558], [6.305, 4.276, 6.131], [5.329, 0.082, 6.412], [9.251, 3.361, 11.538], [7.97, 1.132, 6.684], [10.423, 5.112, 7.916], [2.407, 8.582, 11.455], [1.841, 9.087, 13.815], [9.707, 3.564, 19.951], [5.663, 7.058, 23.663], [9.711, 7.059, 20.04], [6.976, 3.597, 19.813], [4.473, 1.912, 18.119], [5.631, 8.995, 14.398], [4.385, 8.78, 18.027], [8.426, 1.807, 21.901], [1.706, 8.804, 23.289], [4.292, 0.055, 22.19], [4.39, 5.065, 18.018], [9.54, 3.557, 22.19], [5.8, 5.317, 19.544], [5.704, 5.302, 21.707], [7.589, 0.155, 15.973], [7.006, 6.99, 19.705], [9.721, 5.456, 18.108], [8.105, 7.053, 23.715], [2.853, 0.055, 23.714], [3.177, 5.305, 21.902], [1.759, 3.621, 20.0], [0.412, 7.057, 23.661], [1.079, 4.067, 14.998], [5.663, 3.554, 23.665], [0.456, 8.803, 21.704], [2.854, 3.554, 23.717], [1.705, 5.304, 23.289], [8.105, 0.054, 23.714], [6.958, 8.804, 23.291], [1.702, 6.999, 19.427], [1.706, 1.803, 23.29], [4.544, 7.007, 20.075], [0.454, 5.305, 21.703], [9.184, 3.729, 16.314], [0.467, 8.71, 19.507], [7.089, 5.221, 17.804], [3.176, 1.806, 21.901], [8.428, 8.804, 21.9], [8.425, 5.306, 21.899], [8.369, 7.132, 18.185], [9.522, 8.889, 18.112], [6.985, 0.044, 19.548], [10.231, 0.054, 20.135], [8.104, 3.556, 23.717], [5.704, 1.797, 21.707], [0.192, 5.394, 16.235], [0.453, 1.796, 21.705], [3.147, 3.449, 18.555], [3.64, 0.158, 16.033], [6.956, 1.803, 23.291], [5.743, 8.722, 19.497], [3.399, 0.079, 17.97], [0.634, 5.332, 19.576], [0.446, 1.891, 19.588], [8.388, 3.52, 18.223], [4.291, 3.556, 22.194], [5.896, 1.818, 19.547], [2.854, 7.054, 23.715], [5.704, 8.803, 21.707], [4.455, 0.052, 20.006], [9.542, 0.056, 22.188], [6.957, 5.305, 23.292], [3.176, 8.805, 21.9], [0.413, 3.557, 23.659], [4.292, 7.057, 22.19], [5.664, 0.056, 23.663], [0.413, 0.055, 23.661], [4.889, 3.024, 15.449], [8.13, 0.037, 17.823], [7.03, 8.669, 17.838], [9.542, 7.056, 22.188], [8.678, 6.838, 16.114], [10.217, 1.94, 15.701], [6.0, 1.208, 13.049], [3.046, 6.997, 17.578], [1.664, 4.781, 17.718], [4.465, 3.55, 20.115], [7.098, 1.991, 17.859], [1.762, 9.411, 18.162], [5.758, 5.012, 15.916], [3.843, 7.824, 14.022], [1.971, 1.678, 18.312], [2.991, 3.52, 15.099], [5.638, 0.711, 15.097], [7.262, 7.999, 15.119], [1.04, 10.194, 15.612], [9.552, 1.655, 18.166], [6.297, 5.245, 13.862], [4.243, 6.563, 15.718]]}, "structure_after_r2SCAN": {"cell_angstrom": [10.5, 10.5, 29.0], "elements": "O O O O Si O O Si O O O Si O O Si O O Si O O O O O O O O O O Si O Si O Si O O Si O Si O O O O Si O Si O O Si O O Si Si Si O O Si O O O O O Si Si O Si Si O Si Si Si O O O O O O O O O O O Hf Hf O Hf Hf O O O O O O O O O O O O O Hf O Hf O Hf O O O Hf O O O O Hf O O O O O Hf O Hf O Hf Hf Hf Hf Hf Hf Hf Hf O O O Hf Hf O O Hf O O O Hf O Hf O Hg O Dy O O O O Dy Dy O Hg Dy Hg Hg O O O", "tags": "101111010100111100110011010010011000100010010101010101110000000101001001112111112221212111222121222222121211122211112212112111112122122222221112111111111111111111", "positions_angstrom": [[1.026, 1.881, 9.895], [8.316, 8.392, 5.461], [5.158, 4.016, 11.634], [1.803, 0.753, 12.123], [1.476, 2.194, 11.408], [8.937, 4.811, 12.268], [6.318, 6.711, 5.283], [4.108, 3.586, 10.497], [1.421, 1.264, 5.537], [6.344, 0.736, 10.465], [6.534, 1.057, 5.962], [5.37, 5.598, 5.974], [4.034, 10.002, 10.165], [4.054, 4.905, 9.528], [8.799, 9.057, 11.496], [0.178, 2.859, 12.097], [9.181, 1.003, 5.603], [1.27, 0.757, 8.834], [7.877, 10.122, 12.269], [8.125, 2.22, 11.84], [0.269, 9.429, 5.738], [5.67, 9.144, 5.77], [8.731, 7.579, 12.198], [3.314, 7.535, 9.1], [2.613, 5.385, 7.578], [6.798, 6.026, 11.288], [7.86, 4.992, 8.139], [8.038, 2.604, 7.32], [5.546, 5.509, 12.243], [3.978, 0.631, 5.738], [2.709, 4.539, 6.194], [9.168, 6.206, 10.048], [2.871, 8.896, 9.903], [3.137, 3.019, 6.491], [5.168, 0.045, 8.035], [8.206, 8.943, 8.362], [1.542, 9.722, 9.375], [0.126, 0.5, 6.12], [1.202, 4.577, 5.601], [2.591, 0.856, 7.907], [0.639, 6.385, 15.65], [9.595, 8.329, 7.783], [6.825, 8.054, 6.044], [4.353, 6.587, 12.186], [2.78, 1.459, 6.406], [4.426, 2.208, 9.645], [8.992, 4.563, 5.799], [8.385, 6.153, 11.483], [10.44, 6.802, 5.809], [2.718, 3.219, 11.329], [10.389, 5.257, 6.282], [1.328, 9.661, 12.189], [3.793, 6.082, 8.418], [10.329, 9.582, 11.621], [9.333, 3.638, 9.94], [7.021, 0.994, 11.948], [3.939, 5.173, 5.306], [8.042, 10.459, 7.796], [7.034, 8.044, 7.673], [0.086, 0.824, 7.733], [4.993, 6.322, 7.375], [9.786, 8.22, 6.168], [7.77, 4.099, 6.789], [8.284, 8.958, 9.962], [9.235, 4.966, 9.008], [5.002, 0.664, 9.553], [6.305, 4.276, 6.131], [5.329, 0.082, 6.412], [9.22, 3.362, 11.546], [7.97, 1.132, 6.684], [10.423, 5.112, 7.916], [2.356, 8.599, 11.445], [1.574, 9.151, 13.688], [8.914, 3.266, 19.52], [4.838, 6.772, 23.213], [8.914, 6.731, 19.585], [6.192, 3.308, 19.309], [3.741, 1.655, 17.689], [5.312, 9.067, 14.319], [3.685, 8.493, 17.563], [7.601, 1.521, 21.451], [0.881, 8.518, 22.84], [3.467, -0.231, 21.74], [3.601, 4.782, 17.554], [8.715, 3.271, 21.74], [4.98, 5.065, 19.115], [4.879, 5.016, 21.257], [7.728, 0.106, 15.627], [6.218, 6.763, 19.262], [8.926, 5.078, 17.69], [7.28, 6.767, 23.266], [2.029, -0.231, 23.264], [2.352, 5.019, 21.452], [0.987, 3.289, 19.627], [-0.412, 6.771, 23.212], [0.097, 3.302, 14.83], [4.838, 3.268, 23.215], [-0.369, 8.517, 21.255], [2.029, 3.268, 23.268], [0.88, 5.018, 22.84], [7.28, -0.232, 23.264], [6.133, 8.518, 22.841], [0.905, 6.681, 18.937], [0.881, 1.517, 22.84], [3.748, 6.737, 19.584], [-0.371, 5.019, 21.254], [8.042, 3.487, 15.774], [-0.244, 8.374, 19.134], [6.31, 5.032, 17.405], [2.352, 1.52, 21.451], [7.603, 8.518, 21.451], [7.6, 5.02, 21.45], [7.651, 6.813, 17.833], [8.902, 8.494, 17.676], [6.273, -0.218, 19.25], [9.197, -0.207, 19.538], [7.28, 3.27, 23.267], [4.879, 1.511, 21.258], [-0.739, 5.065, 15.814], [-0.372, 1.51, 21.256], [2.356, 3.156, 18.144], [3.088, -0.053, 15.658], [6.132, 1.517, 22.842], [5.014, 8.458, 19.067], [2.715, -0.213, 17.663], [-0.137, 4.991, 19.156], [-0.308, 1.638, 19.169], [7.582, 3.25, 17.77], [3.466, 3.27, 21.744], [5.142, 1.546, 19.132], [2.029, 6.768, 23.265], [4.88, 8.517, 21.257], [3.684, -0.221, 19.528], [8.717, -0.23, 21.738], [6.132, 5.019, 22.842], [2.352, 8.519, 21.45], [-0.412, 3.271, 23.21], [3.467, 6.771, 21.741], [4.839, -0.23, 23.213], [-0.412, -0.231, 23.212], [4.111, 2.828, 14.98], [7.687, -0.281, 17.746], [6.425, 8.536, 17.421], [8.717, 6.77, 21.738], [8.164, 6.512, 15.739], [9.057, 1.627, 15.128], [5.982, 1.251, 13.129], [2.324, 6.651, 17.127], [0.858, 4.399, 17.353], [3.694, 3.297, 19.668], [6.342, 1.581, 17.389], [1.082, 9.21, 17.955], [5.018, 4.758, 15.552], [3.586, 7.86, 13.712], [1.236, 1.368, 17.899], [2.116, 3.0, 14.838], [5.403, 0.713, 15.077], [6.881, 7.834, 14.791], [0.837, 10.622, 15.131], [8.907, 1.542, 17.638], [6.054, 5.336, 13.758], [3.632, 6.428, 15.298]]}, "notes_on_the_results": {"known_limit": "Where our DFT code holds a lanthanide's 4f shell in the core, it uses pslibrary's PAW files with an added f projector. That projector was set by agreement with VASP, so a repeat in VASP isn't wholly independent. "}, "run_times": ["melt and quench of 2 cells with the learned potential PET-MAD, 64 runs (162 atoms): 2,277 to 5,205 s each on 4 vCPUs (AMD EPYC, Intel Xeon).", "r²SCAN relaxation in our DFT code, 122 runs (162 atoms): 187 to 1,549 s each on 16 vCPUs (AMD EPYC, Intel Xeon).", "HSE06 single point in our DFT code, 3 runs (162 atoms): 560 to 1,473 s each on 16 vCPUs (AMD EPYC, Intel Xeon)."]}